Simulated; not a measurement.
{"kind": "a ferroelectric domain wall's energy and its barrier to moving", "material": "CdSe", "phase": "wurtzite (P6₃mc), whose non-polar parent has flat hexagonal layers. That phase is assumed, and needn't be the stable one, nor switch in practice", "condition": "on its own relaxed lattice", "wall": "180° wall on (21-30), an IDB* with a kink every 2½ cells, whose step moves those kinks", "method": "Plane-wave PAW DFT at 0 K, with no applied field and no zero-point energy, in our DFT code, whose builds are named with the runs below. The main method is r²SCAN+rVV10, on whose forces the structures were relaxed. The periodic cell has 108 sites and two walls, and is 38 Å long. Its first two vectors are the single domain's, and its third was free. The two domains were joined at a plane and relaxed, from 3 starts. The learned potential PET-MAD then relaxed 15 shaken or shifted copies of one wall, and DFT tried 1 of the other forms that it found. The step is a climbing elastic band of 7 images, on which one wall moves by 1.41 Å to its next like place, everywhere at once. PET-MAD relaxed 4 starting paths, and DFT 1 of them, with steps that the potential proposed. All that was done again in r²SCAN and PBEsol, each from its own relaxed crystal. The values in LDA and HSE06 are single points on the main method's structures, stretched to each one's own lattice, which tend to agree better than separate relaxations would. Our DFT code's energies are on a 3×2×1 k-mesh through Γ, where the relaxations had it shifted, at a cutoff of 450 eV (300 in HSE06). Its search for lower electronic states was on for each of those points, which were closed shells, without spin. A real wall moves far more easily, by small nuclei and with the help of heat.", "numerical_checks": "In a few early wurtzites and PbTiO₃, VASP's wall energies and barriers on the same structures lay within 3% of these. In 19 walls a search three times as wide changed no energy by over 0.1%, and lowered no barrier by over 3.4 mJ/m² (7%). In short cells of 17 wurtzites and PbTiO₃ the RPA's wall energies lay 3 to 14% over r²SCAN's, and its barriers within 9%. In AgI, CuI and CuBr its energies were 25 to 290% higher, and its barriers up to 41%. In nine fluorites its energies lay within 3%, but for the Pbca wall's, which were about 10 mJ/m² (35 to 71%) lower, and its barriers were up to 54% higher. In longer cells GaN's values moved by under 1%, and the energy and barrier of PbTiO₃'s 90° wall by 1.5 and 11%.", "series": ["Domain walls in CdSe, on its own relaxed lattice, changing the wall", "The 180° wall on (21-30), an IDB* with a kink every 2½ cells, whose step moves those kinks, in bulk CdSe that is strained across its polar axis, changing the biaxial strain", "The 180° wall on (21-30), an IDB* with a kink every 2½ cells, whose step moves those kinks, in crystals of the wurtzite family on their own lattices, changing the crystal"], "lab_check": "No measured barrier or binding energy was found, nor any directly measured wall energy, so those are unchecked. The main method met five of six marks on walls' structure and gap, which were set beforehand. At GaN's (10-10) wall one domain's Ga layers lie 7.5 pm along c from the other's N layers, against a measured 8 ± 1 (7% less), and the wall expands by 4.7 pm, against 0 ± 4, which is the miss (1.7% of the planes' spacing; Labat et al., doi:10.1021/acsnano.5b03857). That plane is lower than (11-20), as is seen. The gap there is unchanged within 0.4%, where luminescence suggests a fall of 0.55% (arXiv:1607.04036). That met its mark only barely, so small changes of a gap shouldn't be trusted. In GaN with 31% Sc, the steps between facing columns are 2% larger for the metals, and 15% smaller for N, than those imaged in a film that its authors modelled at that share (arXiv:2312.08645).", "wall_energy_mJ_per_m2": {"r²SCAN+rVV10": 122.7, "r²SCAN": 107.1, "PBEsol": 106.0, "LDA": 126.0, "HSE06": 99.9}, "barrier_to_one_step_mJ_per_m2": {"r²SCAN+rVV10": 60.6, "r²SCAN": 59.8, "PBEsol": 64.8, "LDA": 70.2, "HSE06": 60.5}, "agreement": "The methods agree on the sign of the wall's energy, and span 21% of the largest value. The methods agree on the sign of the barrier, and span 15% of the largest value.", "frame": "The wall lies in the xy plane, with the domain A above it and B below, and a step moves it upwards, so that B grows. From the non-polar parent, A's cations are shifted against its anions towards +x, and B's towards −x, and at a 90° wall both towards +z as well. A row is a line of atoms along x.", "in_r²SCAN+rVV10": {"single_domain": {"lattice_Å": {"a": 4.316, "c": 7.043}, "change_of_polarisation_as_the_wall_passes_by_Berry_phases_µC_per_cm2": 98.0}, "expansion_across_the_wall_pm": 12, "offset_of_A's_cation_lattice_from_B's_along_x_and_y_pm": [116, 0], "rows_across_the_wall": {"columns": "element, height above the wall (Å), shift along x (Å) from the middle of its three anions in the basal plane and the two along c", "rows": ["Cd -8.9 -0.876", "Cd -8.0 -0.875", "Cd -7.5 -0.875", "Cd -6.6 -0.873", "Cd -6.1 -0.880", "Cd -5.2 -0.878", "Cd -4.7 -0.882", "Cd -3.8 -0.865", "Cd -3.3 -0.869", "Cd -2.4 -0.851", "Cd -1.9 -0.775", "Cd -0.9 -0.749", "Cd -0.5 -0.763", "Cd 0.5 0.764", "Cd 0.9 0.749", "Cd 1.9 0.774", "Cd 2.4 0.851", "Cd 3.3 0.869", "Cd 3.8 0.865", "Cd 4.7 0.882", "Cd 5.2 0.878", "Cd 6.1 0.881", "Cd 6.6 0.873", "Cd 7.5 0.875", "Cd 8.0 0.874", "Cd 8.9 0.875"]}, "bonds_and_charges": {"about": "An ion's neighbours are the counter-ions within 1.27 times the mean of its three shortest bonds.", "in_a_domain": {"Cd": {"ions_by_number_of_neighbours": {"4": 2}, "shortest_mean_longest_bond_Å": [2.641, 2.643, 2.646], "least_and_most_Bader_charge": [0.82, 0.82]}, "Se": {"least_and_most_Bader_charge": [-0.82, -0.82]}}, "within_2.9_Å_of_the_wall": {"Cd": {"ions_by_number_of_neighbours": {"4": 8}, "shortest_mean_longest_bond_Å": [2.613, 2.645, 2.68], "least_and_most_Bader_charge": [0.82, 0.82]}, "Se": {"least_and_most_Bader_charge": [-0.83, -0.81]}}, "the_same_at_the_top_of_the_step": {"Cd": {"ions_by_number_of_neighbours": {"3": 1, "4": 8}, "shortest_mean_longest_bond_Å": [2.596, 2.639, 2.717], "least_and_most_Bader_charge": [0.82, 0.84]}, "Se": {"least_and_most_Bader_charge": [-0.89, -0.81]}}}, "step": {"wall's_area_in_the_cell_Å2": 80.4, "images'_energies_meV": [0, 53, 220, 304, 194, 304, 219, 53, 0], "share_of_the_step's_dipole_by_formal_charges": [0.0, 0.05, 0.17, 0.3, 0.5, 0.7, 0.83, 0.95, 1.0], "furthest_move": "Cd, by 1.19 Å", "order": "The cell's 2 moving rows go one after another.", "field_that_would_tilt_every_image_below_the_start_to_first_order_MV_per_cm": 18.0}}, "in_r²SCAN": {"lattice_Å": {"a": 4.34, "c": 7.078}, "change_of_polarisation_as_the_wall_passes_by_Berry_phases_µC_per_cm2": 96.8}, "in_PBEsol": {"lattice_Å": {"a": 4.303, "c": 7.021}, "change_of_polarisation_as_the_wall_passes_by_Berry_phases_µC_per_cm2": 98.5}, "band_edges": {"about": "On the k-mesh, with the potentials lined up in the middles of the domains.", "r²SCAN+rVV10": {"gap_of_a_single_domain_eV": 1.094, "gap_of_the_cell_with_walls_eV": 1.119, "shifts_of_its_valence_and_conduction_edges_eV": [0.0, 0.03]}, "HSE06": {"gap_of_a_single_domain_eV": 1.532, "gap_of_the_cell_with_walls_eV": 1.561, "shifts_of_its_valence_and_conduction_edges_eV": [0.0, 0.03]}}, "structure_in_r²SCAN+rVV10": {"about": "The atoms within 5.5 Å of the plane where the domains were joined, in Å.", "cell": [[7.043, 0.0, 0.0], [0.0, 11.42, 0.0], [0.0, 4.077, 38.394]], "atoms": ["Cd -0.511 7.366 -5.242", "Se 3.887 7.328 -5.244", "Cd 3.007 9.773 -4.783", "Se 0.363 9.805 -4.739", "Cd -0.502 3.289 -3.808", "Se 3.898 3.261 -3.858", "Cd 3.019 5.693 -3.352", "Se 0.375 5.734 -3.360", "Cd -0.495 10.634 -2.371", "Se 3.903 10.578 -2.430", "Cd 2.991 1.588 -2.054", "Se 0.326 1.664 -1.916", "Cd -0.511 6.614 -1.051", "Se 3.860 6.494 -0.994", "Cd 2.997 8.928 -0.596", "Se 0.330 9.019 -0.472", "Cd 0.668 2.490 0.603", "Se 3.335 2.400 0.477", "Cd 4.176 4.805 1.053", "Se -0.195 4.925 0.997", "Cd 0.673 9.831 2.058", "Se 3.338 9.754 1.923", "Cd 4.159 0.784 2.376", "Se -0.238 0.841 2.437", "Cd 0.646 5.726 3.355", "Se 3.289 5.686 3.362", "Cd 4.166 8.130 3.817", "Se -0.234 8.158 3.862", "Cd 0.657 1.644 4.791", "Se 3.302 1.614 4.744", "Cd 4.175 4.054 5.244", "Se -0.223 4.090 5.245"]}, "run_times": ["r²SCAN+rVV10 relaxation of the unit cell in our DFT code, with starts or steps proposed by the learned potential PET-MAD, and its Berry phases (4 atoms): 41 s on 8 vCPUs (AMD EPYC).", "r²SCAN+rVV10 relaxations and elastic bands of a clean wall in our DFT code, with starts or steps proposed by the learned potential PET-MAD (108 atoms): 2,709 s on 16 vCPUs (Intel Xeon).", "r²SCAN+rVV10 single points in our DFT code, with a search for lower electronic states (108 atoms): 177 s on 16 vCPUs (AMD EPYC).", "LDA relaxation of the unit cell in our DFT code, with starts or steps proposed by the learned potential PET-MAD, and its Berry phases (4 atoms): 55 s on 8 vCPUs (AMD EPYC).", "LDA single points in our DFT code, with a search for lower electronic states (108 atoms): 295 s on 16 vCPUs (Intel Xeon Platinum 8488C).", "HSE06 relaxation of the unit cell in our DFT code, with starts or steps proposed by the learned potential PET-MAD (4 atoms): 63 s on 8 vCPUs (Intel Xeon).", "HSE06 single points in our DFT code, with a search for lower electronic states (108 atoms): 9,432 s on 16 vCPUs (Intel Xeon).", "r²SCAN relaxation of the unit cell in our DFT code, with starts or steps proposed by the learned potential PET-MAD, and its Berry phases (4 atoms): 85 s on 8 vCPUs (Intel Xeon).", "r²SCAN relaxations and elastic bands of a clean wall in our DFT code, with starts or steps proposed by the learned potential PET-MAD (108 atoms): 3,213 s on 16 vCPUs (Intel Xeon).", "r²SCAN single points in our DFT code, with a search for lower electronic states (108 atoms): 281 s on 16 vCPUs (Intel Xeon).", "PBEsol relaxation of the unit cell in our DFT code, with starts or steps proposed by the learned potential PET-MAD, and its Berry phases (4 atoms): 73 s on 8 vCPUs (Intel Xeon).", "PBEsol relaxations and elastic bands of a clean wall in our DFT code, with starts or steps proposed by the learned potential PET-MAD (108 atoms): 3,133 s on 16 vCPUs (Intel Xeon).", "PBEsol single points in our DFT code, with a search for lower electronic states (108 atoms): 147 s on 16 vCPUs (AMD EPYC)."]}